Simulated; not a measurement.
{"formula": "Pd6In3Ga", "space_group": "P2_1/m", "property": "relaxed structure and formation energy", "method": {"name": "r²SCAN", "program": "dft", "known_error": "On alloys and other crystals with few anions or none in our tests, it missed measured formation enthalpies by 0.05 eV per atom and volumes by 1.5% on average. Its competing phases and elements may have used any of our builds. Put on one zero, their energies agreed within 0.13 meV per atom in nine of ten, but about one magnetic run in fifty ended in another state."}, "notes": ["A learned potential took the relaxation's first steps, and DFT finished it. No distortion of lower symmetry was looked for, except any that an order of spins or orbitals brings, so the crystal may be unstable against one.", "The hull is built from a list of measured and predicted phases of these elements, in the same method. Most of those were relaxed by a learned potential and then loosely by DFT, which in a few left the potential's cell as it was.", "In our tests the cohesive energies of 22 transition metals missed by 0.4 eV per atom on average, and a compound carries its elements' errors in proportion.", "The states at the Fermi level are averaged over about 0.1 eV.", "A label such as Pd1 counts that element's sites, in the structure's order.", "The formation energy is relative to fcc Pd (ferromagnetic in r²SCAN, unlike the real metal; the moments lower that metal by about 10 meV per Pd atom), tetragonal In and α-Ga.", "Our list of phases has no other structure of this formula, so none was compared."], "structure": {"cell": {"a": 7.705, "b": 4.579, "c": 9.823, "beta": 109.37}, "sites": [["Pd", "2e", 0.0387, 0.25, 0.4193], ["Pd", "2e", 0.2694, 0.25, 0.0059], ["Pd", "2e", 0.351, 0.25, 0.321], ["Pd", "2e", 0.4306, 0.25, 0.6347], ["Pd", "2e", 0.6477, 0.25, 0.1849], ["Pd", "2e", 0.8256, 0.25, 0.8214], ["In", "2e", 0.1305, 0.25, 0.7123], ["In", "2e", 0.7139, 0.25, 0.5125], ["In", "2e", 0.9758, 0.25, 0.1172], ["Ga", "2e", 0.5473, 0.25, 0.9056]], "relaxed_in": "r²SCAN", "before_relaxation": {"source": "a calculated one from the Alexandria database", "space_group": "P2_1/m", "cell": {"a": 7.762, "b": 4.635, "c": 9.917, "beta": 109.47}, "sites": [["Pd", "2e", 0.0387, 0.25, 0.4201], ["Pd", "2e", 0.2691, 0.25, 0.0054], ["Pd", "2e", 0.3498, 0.25, 0.32], ["Pd", "2e", 0.4301, 0.25, 0.6337], ["Pd", "2e", 0.6478, 0.25, 0.1857], ["Pd", "2e", 0.8269, 0.25, 0.8227], ["In", "2e", 0.1302, 0.25, 0.712], ["In", "2e", 0.7133, 0.25, 0.513], ["In", "2e", 0.9765, 0.25, 0.1184], ["Ga", "2e", 0.5476, 0.25, 0.9051]]}}, "values": {"formation_energy_eV_per_atom": -0.555, "energy_above_hull_meV_per_atom": 50, "cohesive_energy_eV_per_atom": 4.02, "band_gap_eV": 0.0, "states_at_fermi_level_per_eV_per_atom": 0.36, "unenhanced_sommerfeld_coefficient_mJ_per_K2_per_mol_of_atoms": 0.85, "density_g_per_cm3": 10.69, "volume_Å3_per_atom": 16.35, "magnetic_order": "none", "dimensions_of_bonding": 3, "is_polar": false, "nearest_neighbours_Å": {"Pd–Ga": 2.51, "Pd–In": 2.66, "Pd–Pd": 2.79}, "neighbours": {"Pd1": "7 In at 2.73 to 2.94 Å and 5 Pd at 2.87 to 3.13 Å [anticuboctahedron]", "Pd2 and Pd5": "3 Ga at 2.59 to 2.72 Å, 4 In at 2.72 to 3.09 Å and 7 Pd at 2.86 to 3.30 Å", "Pd3": "8 Pd at 2.79 to 3.01 Å and 4 In (1 at 2.81, 1 at 2.92 and 2 at 2.95 Å) [anticuboctahedron]", "Pd4": "1 Ga at 2.51 Å, 4 In (1 at 2.66, 2 at 2.74 and 1 at 2.82 Å) and 7 Pd at 2.79 to 3.07 Å [anticuboctahedron]", "Pd6": "1 Ga at 2.54 Å, 5 In at 2.71 to 2.89 Å and 6 Pd at 2.79 to 3.30 Å", "In1": "8 Pd at 2.66 to 2.89 Å, 3 In (2 at 3.10 and 1 at 3.16 Å) and 1 Ga at 3.14 Å [distorted anticuboctahedron]", "In2": "11 Pd at 2.74 to 3.09 Å and 1 In at 3.16 Å [anticuboctahedron]", "In3": "9 Pd at 2.71 to 2.96 Å and 2 In at 3.10 Å", "Ga": "8 Pd at 2.51 to 2.72 Å [cube]"}, "shortest_distances_of_other_pairs_Å": {"Ga–Ga": 3.18}, "lowest_mixture_of_other_formulas": [{"formula": "Pd13In9", "space_group": "P-3m1", "share_of_atoms": 0.733, "formation_energy_eV_per_atom": -0.588, "structure_is_by_analogy": true}, {"formula": "Pd2Ga", "space_group": "Pnma", "share_of_atoms": 0.2, "formation_energy_eV_per_atom": -0.645, "structure_is_from": "the Materials Project"}, {"formula": "PdGa", "space_group": "P2_13", "share_of_atoms": 0.067, "formation_energy_eV_per_atom": -0.656, "structure_is_from": "the Materials Project"}], "energy_above_that_mixture_meV_per_atom": 50}, "notes_on_the_results": {"notes": ["No lower state came from starting with parallel spins."]}, "run_times": {"relaxation_and_ground_state": ["The learned potential PET-MAD, first guess at the structure, which DFT may not use (20 atoms): 17 s on 4 vCPUs (AMD EPYC).", "r²SCAN single point (20 atoms, 36 k-points, spin-polarised): 45 s on 4 vCPUs (Intel Xeon).", "r²SCAN single point, 4 runs (20 atoms): from 11 s (96 k-points, light settings) to 42 s (270 k-points) on 16 vCPUs (Intel Xeon), summing to 1.7 min.", "r²SCAN relaxation, 2 runs (20 atoms, 5 steps): 33 s (120 k-points) and 64 s (270 k-points) on 16 vCPUs (Intel Xeon).", "r²SCAN single point with band energies (20 atoms, 140 k-points, bands at 216 k-points): 96 s on 16 vCPUs (Intel Xeon).", "Together these used 83 vCPU-minutes."]}}